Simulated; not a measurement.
{"title": "Selective deposition: WF₆ [tungsten hexafluoride] on a layer of the inhibitor SiMe₂(NMe₂)₂ [bis(dimethylamino)dimethylsilane] on bare W(110)", "layer": {"each_molecule_binds_by": "SiMe₂(NMe₂)₂ → SiC₄H₁₂N* + C₂H₆N*", "molecules_in_the_full_cell": 2, "molecules_per_nm2": 1.3, "note": "The layer is taken as given here, whether or not it would form and last at a process's temperature."}, "notation": "A star marks what is bound to the surface, and an inhibitor's group is written as its formula in square brackets.", "series": [{"series": "Selective deposition: WF₆ [tungsten hexafluoride] on a layer of SiMe₂(NMe₂)₂ [bis(dimethylamino)dimethylsilane] on each surface", "what_changes": "the surface"}, {"series": "Selective deposition: each precursor on a layer of SiMe₂(NMe₂)₂ [bis(dimethylamino)dimethylsilane] on bare W(110)", "what_changes": "the precursor"}, {"series": "Selective deposition: WF₆ [tungsten hexafluoride] on a layer of each inhibitor on bare W(110)", "what_changes": "the inhibitor"}], "method": {"slab": "The slab was cut from the bulk crystal, with 4 atomic layers. The lowest 2 are held at the bulk's places. Its pattern was then repeated in a wider cell. Learned potentials proposed the layer's packing. For this record DFT relaxed all but the 42 held atoms of the slab's 138 (W₈₄Si₂C₁₂H₃₆N₄), in a periodic cell of 12.94 by 12.94 Å at 118° (1.48 nm²) that is 27.5 Å high. Those atoms and that height are the full layer's.", "dft": "Plane-wave PAW DFT, with a cutoff of 570 eV (around which the plane waves fade out), a 2×2 mesh of k-points shifted from Γ by 0.5 and 0.5 of a step, Gaussian smearing of 0.2 eV and a dipole correction. Each gas is one molecule in a box, at the same cutoff. Structures were converged on r²SCAN+rVV10's own forces, to 0.05 eV/Å, or at worst 0.1, unless a doubt says otherwise, by our optimiser, in which a learned potential only chooses the next point. Each energy is then a single point with a search for lower electronic states, magnetic ones included. The values in optB88-vdW and rev-vdW-DF2 are such single points on r²SCAN+rVV10's structures, and not those methods' own minima or saddles.", "search": "The structures were proposed by the potential PET-MAD (PET-MAD-S 1.6, learned from r²SCAN without spin), with D3(BJ) added. For binding, the whole precursor was dropped on the layer from up to 32 starts, and the lowest were briefly annealed with the layer. A reaction's own start counts as bound too, unless the potential's way in to it has a hump that would hinder it. A lower start behind such a hump is noted, or listed as a reaction if it binds by over 1.8 eV. Each search's energies count from the lowest, in DFT, of a few forms of the layer alone, among them any lower one that it had itself made. These reactions were searched, unless a note says otherwise: the sort that is fastest on the clean face and up to two others, at the roomiest places that the layer leaves, and the likeliest of a few sorts of attack on the inhibitor. For each, the precursor was lowered into the layer from up to 32 starts, held with its bonds half made, and annealed. The lowest structures were climbed to saddles, or scanned along those bonds. Where the top was low, the precursor was also drawn back out by stages, to look for a higher point on its way in. DFT then converged the best path's top and its products, but didn't follow the path between them. A saddle has a negative curvature in DFT along the reacting bonds, and may have soft unstable motions besides. Where none was reached, the top is a structure that springs held, without the springs' energy, which can lie above or below the true saddle. Where the way in has a top too, the values are for the one whose free energy at 500 K is estimated to be higher, and each rate takes whichever is higher by its own method and temperature. One search or more was repeated with springs that keep the face's reacting atoms or the attacked inhibitor in place, as its first path had strayed. That can also bar a real path, such as one that pulls an atom out of the face. A second learned potential also annealed some of the best structures, and its structure is used where DFT found that clearly lower. A lower pose or path, or another reaction altogether, may exist.", "states": "All of these are r²SCAN+rVV10's, unless a key names another method. An atom's number is its place in the cell, and a bonded neighbour is any atom within about 1.3 times the sum of the covalent radii, which at a saddle can be a mere contact. Energies count from the surface before the step, with any arriving gas far away. The dipole is the whole cell's, and is positive where its positive end is on top. The room above a site is the mean distance to the inhibitors' nearest heavy atom from points 1.5, 3 and 4.5 Å above it, each counted up to 6 Å. Positions are those of the precursor and the atoms that hold it, with the vacuum along +z.", "rates": "Rates are by transition-state theory, from each named method's energies on r²SCAN+rVV10's structures, with a value for each temperature. The spread is the range of the methods' logarithms. rev-vdW-DF2 and optB88-vdW are close kin, so their agreement shows little. Gases are ideal, with their translation, rigid rotation, symmetry number and spin. Vibrations from the clean face are r²SCAN+rVV10's harmonic ones for the same sort of state without the inhibitor, so they leave out any entropy that crowding takes. Estimated vibrations come from a rule of ours, which turns a gas's rigid motions into soft vibrations and is fitted to calculated ones, so their prefactors are only typical ones. On 919 calculated states, most of them outside that fit, it misses the free energy's thermal part by 12% on average (about 13-fold in a rate at 280 °C), and by far more with bulky ligands, so it's shifted to match a like calculated state where there is one. Every site is taken to cover 0.2 nm², to match the calculated one, to ignore its neighbours and to trap each molecule that strikes it while it's empty. Desorption follows from that by detailed balance. “At once” marks a constant over kT/h, about 10¹³ s⁻¹, where this theory fails and no spread is given. A reaction's rate is how fast an unreacted site is converted for good, if that were its only reaction. A product can fall back until its by-product leaves, or until a further step uses it up, which is assumed to take a second. Only the time that a site spends unreacted is counted, so a rate can exceed that step's. A reaction with no barrier, whose product lies below the bound molecule, is taken straight from the gas, with no wait as that molecule, so its rate is an upper limit. The rate includes the wait for a molecule, so it can't exceed the collisions, and methods that all reach that limit may still differ on the barrier. Tunnelling, other conformers and a weakly bound molecule's free gliding are left out, so the spread isn't the whole error. These are single steps on an ideal face, and not rates of growth. An unbonded top on the way in has a loose molecule's estimate, plus 0.14 eV at 500 K, which is the mean excess of six such tops' own vibrations on oxides."}, "known_errors": ["A second check judged r²SCAN+rVV10's mean errors by pass marks that we fixed beforehand. Its measurements are mostly of small molecules, and its desorptions mostly of weakly bound ones, near 200 K. The 55 free-energy barriers to desorption from metals were 22% off, mostly too high, which passes, but is no better than guessing one value for all (rev-vdW-DF2 was 30% off, mostly too low, and misses). Without Au and Ag r²SCAN+rVV10's error is 32%, which would miss. The 31 on bare oxides and graphite were 18% off, which passes (rev-vdW-DF2 was 29% off, and misses). The 20 prefactors of desorption were 1.5 decades off, mostly too high, which only just passes, but is no better than guessing one value for all. The 16 free-energy barriers to a first reaction on metals were 26% off, mostly too low, which misses (rev-vdW-DF2 was 26% off, mostly too low, and misses). The 14 free-energy barriers to a layer's decomposition on metals were 51% off, mostly too high, which misses, and is no better than guessing one value for all (rev-vdW-DF2 was 50% off, and misses). The worst was four times too high, in a perfect layer that left its fragments no free site, and 3 more layers gave no value. The 10 chances that a precursor reacts at a collision were 4.2 decades off, too high in 8, which misses, and is no better than guessing one value for all (rev-vdW-DF2 was 4.0 decades off, too high in 8, and misses). About half of those references are our estimates from the dose that saturates a face, whereas the calculation is for its best site. The 12 chances that H₂ or CH₄ reacts at a collision with a metal were 1.6 decades off, too high in 12, which passes (rev-vdW-DF2 was 1.0 decades off, too high in 10, and passes). The 43 full layers' densities were 27% off, which misses. On metals the outcome was right for 42 of 43 molecules that react on heating, and 18 of 27 that leave whole, which misses. Another 5 of its slowest cases hadn't ended. No rate was checked for a precursor of Mo, Ru or Hf, on a native oxide, or for any precursor on a layer.", "The layer is one packing in a small periodic cell, on an ideal slab, and a missing molecule repeats in every cell. A real layer has a range of gaps, and boundaries and dirt, and can spread aside to make room. A co-reactant can also change it, as by hydrolysing a silane's remaining ligands. So these numbers don't say whether a real film grows. No barrier in a layer has been checked against a measurement.", "Forty cases on layers were searched again, from another seed and with twice the effort. In r²SCAN+rVV10, 76 bound states moved by 0.06 eV on average (5% of the binding), and three were lower by 0.2 to 0.9 eV. 126 reactions' tops moved by 0.15 eV (13% of their mean distance from the gas's level): 12 were lower by 0.2 to 1.3 eV, and 14 higher by 0.2 to 1.0. Both searches share their potentials and their rules for sites, and can miss the same path.", "Outside the rates, energies are electronic ones, extrapolated to no smearing, with no zero-point, thermal or entropy terms and no spin–orbit coupling. They hold for this slab and coverage, and the slab's size wasn't varied for this case.", "These are calculated steps on ideal slabs, and no forecast of whether or where a film grows, even where the methods agree. A rule that we built on such steps called 22 of 50 published cases of selective deposition rightly (44%), where always saying “no selectivity” gets 25."], "on_the_layer_with_one_molecule_missing": {"the_layer_alone": {"room_above_the_roomiest_site_Å": 4.9, "work_function_eV": 3.68, "dipole_e_Å": 1.12}, "binding": {"value": {"quantity": "adsorption energy of the whole precursor, which is negative where it binds", "eV": {"r²SCAN+rVV10": -2.96, "optB88-vdW": -2.48, "rev-vdW-DF2": -2.35}, "agreement": "The slab's 3 methods with dispersion agree on the sign, and span 0.61 eV, or 21% of r²SCAN+rVV10's value."}, "held_by": "bonding of its W to the face's W and bonding of its F to the face's W", "shortest_distances_Å": {"its F to the face's W": 2.07, "its W to the face's W": 2.57}, "height_of_its_W_above_the_undisturbed_layer's_highest_heavy_atom_Å": -1.4, "bader_charge_of_the_bound_molecule_e": -1.89}, "reactions": [{"sort": "scission of its W–F bond", "equation": "WF₆ → WF₅* + F*, where the product has changes beyond this equation (1 more F parted from the W)", "outcome": "DFT converged a saddle, which in the learned potential leads from the whole precursor to the products. On the way in between the inhibitors, the potential found no hump that lay above both its own top of the reaction and a level 1.1 eV under the gas.", "doubts": ["Some of these results are doubtful; see the notes after them."], "values": [{"quantity": "energy of the saddle, from the layer and the gas apart", "eV": {"r²SCAN+rVV10": -2.43, "optB88-vdW": -2.08, "rev-vdW-DF2": -1.93}, "agreement": "The slab's 3 methods with dispersion agree on the sign, and span 0.50 eV, or 21% of r²SCAN+rVV10's value."}, {"quantity": "barrier, from the bound precursor to the saddle", "eV": {"r²SCAN+rVV10": 0.53, "optB88-vdW": 0.4, "rev-vdW-DF2": 0.42}, "agreement": "The slab's 3 methods with dispersion span 0.13 eV, or 25% of r²SCAN+rVV10's value."}, {"quantity": "that top less the same reaction's on the clean face, each from its own reactants apart, in its own cell and at its own best site, which needn't be the same one", "eV": {"r²SCAN+rVV10": -0.33, "optB88-vdW": -0.43, "rev-vdW-DF2": -0.36}, "agreement": "The slab's 3 methods with dispersion agree on the sign, and span 0.10 eV, or 30% of r²SCAN+rVV10's value."}, {"quantity": "reaction energy with all the products on the surface, from the layer and the gas apart", "eV": {"r²SCAN+rVV10": -4.53, "optB88-vdW": -4.03, "rev-vdW-DF2": -3.9}, "agreement": "The slab's 3 methods with dispersion agree on the sign, and span 0.63 eV, or 14% of r²SCAN+rVV10's value."}], "states": [{"state": "the reaction's top", "energy_eV": -2.43, "lengths_Å": {"W112–F113": 2.27, "W112–W83": 2.7, "F113–W78": 2.54}, "height_of_its_W_above_the_undisturbed_layer's_highest_heavy_atom_Å": -1.1, "bonded_neighbours_Å": {"W78": "F113 2.54, 10 W at 2.68 to 3.20", "W83": "F113 2.10, 11 W at 2.70 to 3.21", "F113": "W83 2.10, W112 2.27, W78 2.54"}, "bader_charges_e": {"W78": 0.06, "W83": 0.21, "W112": 2.32, "F113": -0.74}, "work_function_eV": 4.35, "dipole_e_Å": 0.58}, {"state": "the products on the surface", "energy_eV": -4.53, "lengths_Å": {"W112–F113": 4.76, "W112–W83": 3.03, "F113–W78": 1.9}, "height_of_its_W_above_the_undisturbed_layer's_highest_heavy_atom_Å": -1.5, "bonded_neighbours_Å": {"W78": "F113 1.90, 10 W at 2.72 to 3.28", "W83": "F117 2.27, 11 W at 2.72 to 3.24", "F113": "W78 1.90"}, "bader_charges_e": {"W78": 0.51, "W83": 0.27, "W112": 1.62, "F113": -0.68}, "work_function_eV": 3.94, "dipole_e_Å": 0.91}], "notes_on_the_results": {"doubts": ["Bonds that the equation doesn't show have changed in the products on the surface (W112–F116 parted), and its energy includes that."]}}, {"sort": "the reaction of a pose as DFT relaxed it", "equation": "WF₆ → its products* (W–F parted)", "outcome": "A pose that the learned potential had reached from the gas, with springs keeping the precursor whole, reacted as DFT relaxed it. No barrier before that pose was searched for.", "values": [{"quantity": "reaction energy with all the products on the surface, from the layer and the gas apart", "eV": {"r²SCAN+rVV10": -4.18, "optB88-vdW": -3.59, "rev-vdW-DF2": -3.49}, "agreement": "The slab's 3 methods with dispersion agree on the sign, and span 0.69 eV, or 17% of r²SCAN+rVV10's value."}], "states": [{"state": "the products on the surface", "energy_eV": -4.18, "height_of_its_W_above_the_undisturbed_layer's_highest_heavy_atom_Å": -1.5, "bader_charges_e": {"W112": 1.96}, "work_function_eV": 4.3, "dipole_e_Å": 0.62}]}], "not_searched": ["No further reaction was searched, since in the learned potential the precursor reacts freely with the face itself."], "rates": {"celsius": [250, 400, 550], "gas_pressure_Pa": 10, "log10_collisions_with_a_site_per_second": [4.1, 4.1, 4.0], "the_whole_molecule": {"vibrations": "estimated", "entropy_of_adsorption_J_per_mol_K_at_400_C_and_1_bar": -189, "desorption": {"log10_prefactor_per_second_at_400_C": 17.7, "arrhenius_activation_energy_eV_at_400_C": {"r²SCAN+rVV10": 2.89, "rev-vdW-DF2": 2.28, "optB88-vdW": 2.41}, "log10_rate_constant_per_second": {"r²SCAN+rVV10": [-10.2, -4.0, 0.0], "rev-vdW-DF2": [-4.3, 0.7, 3.8], "optB88-vdW": [-5.6, -0.4, 2.9], "spread": [5.9, 4.7, 3.8]}}, "log10_share_of_sites_taken_if_it_did_not_react": {"r²SCAN+rVV10": [0.0, 0.0, 0.0], "rev-vdW-DF2": [0.0, 0.0, -0.2], "optB88-vdW": [0.0, 0.0, 0.0], "spread": [0.0, 0.0, 0.2]}}, "reactions": [{"equation": "WF₆ → WF₅* + F*, where the product has changes beyond this equation (1 more F parted from the W)", "vibrations": "from the clean face and estimated", "over_its_transition_state_from_the_bound_molecule": {"log10_prefactor_per_second_at_400_C": 13.3, "log10_rate_constant_per_second": {"r²SCAN+rVV10": [7.6, 8.8, 9.6], "rev-vdW-DF2": [8.7, 9.7, 10.4], "optB88-vdW": [8.8, 9.8, 10.4], "spread": [1.2, 1.0, 0.8]}}, "log10_rate_per_site_per_second_if_it_were_the_only_reaction": {"r²SCAN+rVV10": [4.1, 4.1, 4.0], "rev-vdW-DF2": [4.1, 4.1, 4.0], "optB88-vdW": [4.1, 4.1, 4.0], "spread": [0.0, 0.0, 0.0]}}, {"equation": "WF₆ → its products* (W–F parted)", "note": "No barrier was found on the path to its product, so its rate is an upper limit.", "vibrations": "estimated", "log10_chance_that_a_colliding_molecule_reacts_before_it_leaves": {"r²SCAN+rVV10": [0.0, 0.0, 0.0], "rev-vdW-DF2": [0.0, 0.0, 0.0], "optB88-vdW": [0.0, 0.0, 0.0], "spread": [0.0, 0.0, 0.0]}, "log10_rate_per_site_per_second_if_it_were_the_only_reaction": {"r²SCAN+rVV10": [4.1, 4.1, 4.0], "rev-vdW-DF2": [4.1, 4.1, 4.0], "optB88-vdW": [4.1, 4.1, 4.0], "spread": [0.0, 0.0, 0.0]}}]}}, "run_times": ["annealing of the layer with the learned potential PET-MAD and D3(BJ), 2 runs (111 to 138 atoms): 245 to 352 s each on 16 vCPUs (AMD EPYC).", "search for the precursor's poses on the layer with the learned potential PET-MAD and D3(BJ), 2 runs (118 to 145 atoms): 559 to 920 s each on 16 vCPUs (AMD EPYC).", "search for the precursor's reaction in the layer with the learned potential PET-MAD and D3(BJ), 4 runs (118 to 145 atoms): 1,698 to 3,459 s each on 16 vCPUs (AMD EPYC).", "r²SCAN+rVV10 relaxation of a molecule in the DFT code, with the learned potential PET-MAD choosing the steps, 2 runs (7 to 15 atoms): 23 to 170 s each on 8 vCPUs (AMD EPYC, Intel Xeon).", "r²SCAN+rVV10 single point of a molecule in the DFT code, with a search for lower electronic states, 2 runs (7 to 15 atoms): 30 to 242 s each on 8 vCPUs (AMD EPYC, Intel Xeon).", "r²SCAN+rVV10 relaxation, with the learned potential PET-MAD choosing the steps, 10 runs (111 to 145 atoms): 72 to 1,760 s each on 16 vCPUs (AMD EPYC, Intel Xeon).", "anneals by molecular dynamics, and relaxations with a learned potential, and not DFT, 5 runs (118 to 145 atoms): 61 to 171 s each on one shared H100.", "r²SCAN+rVV10 single point, with a search for lower electronic states, 14 runs (111 to 145 atoms): 981 to 5,643 s each on 16 vCPUs (AMD EPYC, Intel Xeon).", "r²SCAN+rVV10 search for a saddle in the DFT code, with the learned potential PET-MAD choosing the steps, 5 runs (118 to 145 atoms): 308 to 2,676 s each on 16 vCPUs (AMD EPYC, Intel Xeon).", "r²SCAN+rVV10 held relaxation, with the learned potential PET-MAD choosing the steps (145 atoms): 517 s on 16 vCPUs (AMD EPYC).", "r²SCAN+rVV10 held relaxation, with the learned potential PET-MAD choosing the steps (145 atoms): 2,097 s on 32 vCPUs (Intel Xeon).", "r²SCAN+rVV10 single point, with a search for lower electronic states (145 atoms): 1,152 s on 32 vCPUs (Intel Xeon).", "rev-vdW-DF2 single point, with a search for lower electronic states, 13 runs (111 to 145 atoms): 396 to 1,675 s each on 16 vCPUs (AMD EPYC, Intel Xeon).", "optB88-vdW single point, with a search for lower electronic states, 13 runs (111 to 145 atoms): 430 to 3,132 s each on 16 vCPUs (AMD EPYC, Intel Xeon).", "rev-vdW-DF2 single point of a molecule in the DFT code, with a search for lower electronic states, 2 runs (7 to 15 atoms): 32 to 52 s each on 8 vCPUs (Intel Xeon).", "optB88-vdW single point of a molecule in the DFT code, with a search for lower electronic states, 2 runs (7 to 15 atoms): 31 to 54 s each on 8 vCPUs (Intel Xeon).", "rev-vdW-DF2 single point, with a search for lower electronic states (145 atoms): 391 s on 32 vCPUs (Intel Xeon).", "optB88-vdW single point, with a search for lower electronic states (145 atoms): 530 s on 32 vCPUs (Intel Xeon)."]}